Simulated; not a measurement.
{"formula": "Pd2Pt6In", "space_group": "C2/m", "property": "plasma frequency and Fermi velocity", "method": {"name": "r²SCAN", "program": "The DFT code and BoltzTraP2 26.3.1", "known_error": "In our tests on 28 metals, its plasma frequencies missed the measured ones by 13% in the median and were mostly too high, most of all in the magnets Fe and FeSn, at 1.7 and 2.6 times the measured."}, "notes": ["BoltzTraP2 interpolated the bands from 1037 irreducible k-points. The sums over the Fermi surface are at 300 K, without spin–orbit coupling. The plasma frequency is Drude's, unscreened. All electrons are taken to have one mean free path λ, which isn't calculated. Correlations that make electrons heavier are left out."], "structure": {"cell": {"a": 14.262, "b": 2.844, "c": 8.469, "beta": 125.29}, "sites": [["Pd", "4i", 0.3343, 0, 0.0007], ["Pt", "4i", 0.0012, 0, 0.6664], ["Pt", "4i", 0.3321, 0, 0.3312], ["Pt", "4i", 0.3346, 0, 0.6688], ["In", "2a", 0, 0, 0]], "relaxed_in": "r²SCAN", "starting_structure": "a calculated one from the Alexandria database"}, "values": {"plasma_frequency_eV": 5.76, "rms_fermi_velocity_1e5_m_per_s": 4.06, "resistivity_times_mean_free_path_1e-16_ohm_m2": 6.94, "lowest_plasma_frequency_eV": 5.06, "highest_plasma_frequency_eV": 6.38, "resistivity_times_mean_free_path_along_best_axis_1e-16_ohm_m2": 5.63, "resistivity_times_mean_free_path_along_worst_axis_1e-16_ohm_m2": 8.83}, "ground_state": {"method": "r²SCAN", "program": "dft", "energy_above_hull_meV_per_atom": 46, "magnetic_order": "none"}, "notes_on_the_results": {"notes": ["The plasma frequency is 6.38 eV along b, 5.78 at 4° from a and 5.06 at 4° from the normal to the ab plane, with a root mean square of 5.76. On their own k-mesh, these sums have 1.20 states per eV and atom at the Fermi level.", "The resistivity times λ is 5.63 × 10⁻¹⁶ Ω m² along b, 7.05 at 8° from a and 8.83 at 8° from the normal to the ab plane, with a harmonic mean of 6.94.", "The remaining notes are on the crystal's structure and ground state.", "The crystal lies 46 meV per atom above another structure of this formula, one built by analogy with a form of Pd₂Pt₆Sn, in space group P4_2/mnm."]}, "run_times": {"this_property": ["r²SCAN single point with band energies, 6 runs (9 atoms, 375 k-points): from 11 s (bands at 320 k-points) to 23 s (bands at 518 k-points) on 16 vCPUs, summing to 98 s.", "BoltzTraP2, band interpolation and Boltzmann transport, 3 runs (9 atoms): from 13 s (14 bands, 414 irreducible k-points) to 20 s (14 bands, 1,037 irreducible k-points) on 4 vCPUs (Intel Xeon), summing to 47 s.", "Together these used 29 vCPU-minutes."]}}